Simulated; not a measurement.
{"formula": "LaPtAuGa2", "space_group": "P4/nmm", "property": "relaxed structure and formation energy", "method": {"name": "r²SCAN", "program": "dft", "known_error": "On alloys and other crystals with few anions or none in our tests, it missed measured formation enthalpies by 0.05 eV per atom and volumes by 1.5% on average. Its competing phases and elements may have used any of our builds. Put on one zero, their energies agreed within 0.13 meV per atom in nine of ten, but about one magnetic run in fifty ended in another state."}, "notes": ["A learned potential took the relaxation's first steps, and DFT finished it. No distortion of lower symmetry was looked for, except any that an order of spins or orbitals brings, so the crystal may be unstable against one.", "The values with spin–orbit coupling rest on a further run, with no atom moved. All the others leave it out.", "The hull is built from a list of measured and predicted phases of these elements, in the same method. Most of those were relaxed by a learned potential and then loosely by DFT, which in a few left the potential's cell as it was.", "In our tests the cohesive energies of 22 transition metals missed by 0.4 eV per atom on average, and a compound carries its elements' errors in proportion.", "The states at the Fermi level are averaged over about 0.1 eV.", "A label such as Ga1 counts that element's sites, in the structure's order.", "The formation energy is relative to double hcp La, fcc Pt, fcc Au and α-Ga.", "Our list of phases has no other structure of this formula, so none was compared."], "structure": {"origin_choice": 2, "cell": {"a": 4.419, "c": 10.355}, "sites": [["La", "2c", 0.25, 0.25, 0.2584], ["Pt", "2c", 0.25, 0.25, 0.624], ["Au", "2a", 0.75, 0.25, 0], ["Ga", "2b", 0.75, 0.25, 0.5], ["Ga", "2c", 0.25, 0.25, 0.8621]], "relaxed_in": "r²SCAN", "before_relaxation": {"source": "a calculated one from the Open Quantum Materials Database", "space_group": "P4/nmm", "origin_choice": 2, "cell": {"a": 4.436, "c": 10.443}, "sites": [["La", "2c", 0.25, 0.25, 0.2596], ["Pt", "2c", 0.25, 0.25, 0.6248], ["Au", "2a", 0.75, 0.25, 0], ["Ga", "2b", 0.75, 0.25, 0.5], ["Ga", "2c", 0.25, 0.25, 0.8612]]}}, "values": {"formation_energy_eV_per_atom": -0.938, "energy_above_hull_meV_per_atom": 0, "cohesive_energy_eV_per_atom": 4.68, "band_gap_eV": 0.0, "states_at_fermi_level_per_eV_per_atom": 0.53, "unenhanced_sommerfeld_coefficient_mJ_per_K2_per_mol_of_atoms": 1.24, "density_g_per_cm3": 11.01, "volume_Å3_per_atom": 20.22, "magnetic_order": "none", "formation_energy_with_spin_orbit_eV_per_atom": -0.939, "band_gap_with_spin_orbit_eV": 0.0, "states_at_fermi_level_with_spin_orbit_per_eV_per_atom": 0.55, "dimensions_of_bonding": 3, "is_polar": false, "nearest_neighbours_Å": {"Pt–Ga": 2.47, "Au–Ga": 2.63, "La–Ga": 3.34}, "neighbours": {"La": "8 Ga (4 at 3.34 and 4 at 3.36 Å), 4 Pt at 3.35 Å and 4 Au at 3.47 Å", "Pt": "5 Ga (1 at 2.47 and 4 at 2.56 Å) and 4 La at 3.35 Å", "Au": "4 Ga at 2.63 Å, 4 Au at 3.12 Å and 4 La at 3.47 Å [distorted cuboctahedron]", "Ga1": "4 Pt at 2.56 Å, 4 Ga at 3.12 Å and 4 La at 3.34 Å", "Ga2": "1 Pt at 2.47 Å, 4 Au at 2.63 Å and 4 La at 3.36 Å"}, "lowest_mixture_of_other_formulas": [{"formula": "La2Pt3Ga5", "space_group": "Ibam", "share_of_atoms": 0.634, "formation_energy_eV_per_atom": -1.019, "structure_is_from": "Alexandria"}, {"formula": "La14Au51", "space_group": "P-6", "share_of_atoms": 0.17, "formation_energy_eV_per_atom": -0.712, "structure_is_from": "the Materials Project"}, {"formula": "LaAu2Ga2", "space_group": "P4/nmm", "share_of_atoms": 0.167, "formation_energy_eV_per_atom": -0.76, "structure_is_from": "Alexandria"}, {"formula": "LaPt3Ga5", "space_group": "Pnma", "share_of_atoms": 0.029, "formation_energy_eV_per_atom": -0.878, "structure_is_by_analogy": true}], "energy_above_that_mixture_meV_per_atom": -18}, "notes_on_the_results": {"notes": ["The relaxed crystal is itself among the listed phases, one from OQMD.", "No lower state came from starting with parallel or opposed spins."]}, "run_times": {"relaxation_and_ground_state": ["The learned potential PET-MAD, first guess at the structure, which DFT may not use (10 atoms): 12 s on 4 vCPUs (AMD EPYC).", "r²SCAN single point, 8 runs (10 atoms): from 11 s (192 k-points, light settings) to 25 s (192 k-points, spin-polarised, light settings) on 4 vCPUs (AMD EPYC), summing to 2.2 min.", "r²SCAN single point, 4 runs (20 atoms, spin-polarised, light settings): from 13 s (98 k-points) to 23 s (96 k-points) on 16 vCPUs (AMD EPYC), summing to 66 s.", "r²SCAN relaxation (10 atoms, 196 k-points, 6 steps): 11 s on 16 vCPUs (AMD EPYC).", "r²SCAN single point with band energies (10 atoms, 256 k-points, bands at 115 k-points): 10 s on 16 vCPUs (AMD EPYC).", "r²SCAN single point with density of states (10 atoms, 147 k-points, 1,176-point k-mesh for the density of states): 8 s on 16 vCPUs (AMD EPYC).", "r²SCAN+SOC single point with density of states (10 atoms, 147 k-points, 1,176-point k-mesh for the density of states): 31 s on 16 vCPUs (AMD EPYC).", "Together these used 43 vCPU-minutes."]}}